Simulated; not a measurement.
{"formula": "Y2CoRuGa", "space_group": "Imm2", "property": "orbital make-up of the electronic states", "method": {"name": "r²SCAN, with Löwdin's projections of the states", "program": "our DFT code", "known_error": "In our tests on 61 crystals, our DFT code and VASP agreed within 0.05 eV on a centre and 1 point on a share nine times in ten, but another choice of orbitals often changes a share by 10 to 60% of itself, and typically moves a centre by 0.1 eV, or by 0.3 for an early metal's d and 0.7 for a metal's p."}, "notes": ["Our DFT code projects the states on free atoms' orbitals, made orthogonal by Löwdin's method, and our own script averages over energy, so counts and shares are approximate.", "A shell's centre is the mean energy of the middle 80% of its filled states, over all its element's atoms, and its marks are the means around their 10% and 90% points. Its count includes its share of the bonds, so a formally empty shell has one too.", "Energies are from the Fermi level, and states are counted down to −12 eV, or −17 for Y 4d, Ga 4s and Ga 4p. A shell may have gaps between its marks, so its centre is a mean and needn't be a level. Weight in a distant band can pull a mark far out, and the centre too.", "Densities of states are of both spins, and are converged to about 5%, except beside narrow peaks and in dips. Those at the Fermi level are averaged over about 0.1 eV, so beside a steep edge they take in its tail.", "The rest of the states lies in shells that aren't named, such as most elements' outer s, or in no orbital, as between the atoms. Most metals' empty p shells aren't projected on, so their neighbours' counts and shares take in part of that weight.", "The d shell of Y is wide enough to take in part of the neighbours' states, so its weight in the filled states and at the Fermi level can be too high.", "The remaining notes are on the crystal's structure and ground state.", "r²SCAN puts the magnetic metals Cr, Fe and Co too low in energy beside many of their compounds, so one that has been made can seem unstable, most of all where that element is among its competing phases.", "r²SCAN can give a metal moments that are too large, or that the real one lacks, and can choose the wrong order."], "structure": {"cell": {"a": 4.235, "b": 8.664, "c": 5.304}, "sites": [["Y", "4d", 0, 0.3027, 0], ["Co", "2a", 0, 0, 0.2533], ["Ru", "2a", 0, 0, 0.7138], ["Ga", "2b", 0, 0.5, 0.5002]], "relaxed_in": "r²SCAN", "starting_structure": "a calculated one from the Open Quantum Materials Database"}, "values": {"filled_shells": {"Y 4d": {"electrons_per_atom": 2.0, "centre_eV": -2.16, "lower_mark_eV": -4.9, "upper_mark_eV": -0.4}, "Co 3d": {"electrons_per_atom": 7.8, "centre_eV": -2.13, "lower_mark_eV": -3.5, "upper_mark_eV": -0.8}, "Ru 4d": {"electrons_per_atom": 7.5, "centre_eV": -2.15, "lower_mark_eV": -3.6, "upper_mark_eV": -0.9}, "Ga 4s": {"electrons_per_atom": 1.2, "centre_eV": -6.92, "lower_mark_eV": -7.8, "upper_mark_eV": -2.8}, "Ga 4p": {"electrons_per_atom": 2.4, "centre_eV": -2.68, "lower_mark_eV": -4.4, "upper_mark_eV": -0.5}}, "states_at_the_fermi_level_per_eV_per_atom": 0.64, "mean_states_per_eV_per_atom_in_ranges_from_the_fermi_level": {"−1.5 to 0 eV": 0.9, "−0.3 to 0 eV": 0.59, "0 to 0.3 eV": 0.68, "0 to 1.5 eV": 0.86}, "shares_at_the_fermi_level_percent": {"Y 4d": 35, "Co 3d": 19, "Ru 4d": 17, "Ga 4p": 15, "Ga 4s": 1, "the rest": 13}, "states_at_the_fermi_level_per_eV_per_atom_of_its_element": {"Y 4d": 0.56, "Co 3d": 0.61, "Ru 4d": 0.55, "Ga 4s": 0.036, "Ga 4p": 0.49}}, "ground_state": {"method": "r²SCAN", "program": "our DFT code", "energy_above_hull_meV_per_atom": 50, "magnetic_order": "ferromagnetic"}, "notes_on_the_results": {"notes": ["Within 1.5 eV of the Fermi level the density of states, per eV and atom and averaged over about 0.1 eV, is highest (1.38) at −1.20 eV. Within 1.5 eV of the Fermi level it is lowest (0.56) at −0.25 eV."]}, "run_times": {"this_property": ["Our DFT code, r²SCAN single point with density of states (5 atoms, 9×9×9 k-mesh, 17×17×17 k-mesh for the density of states, spin-polarised): 62 s on 16 vCPUs (AMD EPYC)."]}}